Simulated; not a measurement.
{"formula": "BaCdSn2F8", "space_group": "P2/m", "property": "relaxed structure and formation energy", "method": {"name": "r²SCAN+rVV10", "program": "dft", "known_error": "On layered crystals in our tests, it missed measured formation enthalpies by 0.08 eV per atom and volumes by 1.9% on average; but in 131 F-rich crystals, r²SCAN+rVV10, mostly without a U, made every volume smaller than the measured one, by 6% on average. Its competing phases and elements may have used any of our builds. Put on one zero, their energies agreed within 0.13 meV per atom in nine of ten, but about one magnetic run in fifty ended in another state."}, "notes": ["The values with spin–orbit coupling rest on a further run, with no atom moved. All the others leave it out.", "The hull is built from a list of measured and predicted phases of these elements, in the same method. Most of those were relaxed by a learned potential and then loosely by DFT, which in a few left the potential's cell as it was.", "A label such as F1 counts that element's sites, in the structure's order.", "The formation energy is relative to bcc Ba, hcp Cd, grey Sn and F₂ molecules.", "Our list of phases has no other structure of this formula, so none was compared.", "The gap of a halide in r²SCAN+rVV10 is typically 25 to 35% too narrow, by our tests."], "caution": "Some of these results are doubtful; see the notes after them.", "values": {"formation_energy_eV_per_atom": -2.864, "energy_above_hull_meV_per_atom": 74, "cohesive_energy_eV_per_atom": 4.33, "band_gap_eV": 3.14, "gap_is_direct": false, "least_direct_gap_eV": 3.5, "density_g_per_cm3": 5.4, "volume_Å3_per_atom": 16.39, "magnetic_order": "none", "formation_energy_with_spin_orbit_eV_per_atom": -2.857, "band_gap_with_spin_orbit_eV": 3.12, "least_direct_gap_with_spin_orbit_eV": 3.47, "dimensions_of_bonding": 2, "is_polar": false, "nearest_neighbours_Å": {"Cd–F": 2.1, "Sn–F": 2.13, "Ba–F": 2.58}, "neighbours": {"Ba": "8 F (2 at 2.58, 2 at 2.70 and 4 at 2.72 Å) [distorted BaF₈ cube; 4 more F at 3.54 Å]", "Cd": "8 F (2 at 2.10, 4 at 2.47 and 2 at 2.67 Å, the nearest two 180° apart) [distorted CdF₈ hexagonal bipyramid]", "Sn": "5 F (4 at 2.13 to 2.28 and 1 at 2.84 Å) [2 more F at 2.93 Å]", "F1": "1 Cd at 2.10 Å and 1 Ba at 2.58 Å", "F2": "2 Sn at 2.28 Å (137° apart), 1 Cd at 2.67 Å and 1 Ba at 2.70 Å", "F3": "1 Sn at 2.13 Å and 2 Cd at 2.47 Å", "F4": "2 Sn at 2.14 and 2.84 Å and 2 Ba at 2.72 Å"}, "shortest_distances_of_other_pairs_Å": {"Sn–Sn": 3.5, "Ba–Cd": 3.79, "Cd–Sn": 3.87}, "lowest_mixture_of_other_formulas": [{"formula": "BaSnF4", "space_group": "P4/nmm", "share_of_atoms": 0.5, "formation_energy_eV_per_atom": -3.388, "structure_is_from": "the Materials Project"}, {"formula": "CdF2", "space_group": "Fm-3m", "share_of_atoms": 0.25, "formation_energy_eV_per_atom": -2.529, "structure_is_from": "the Materials Project"}, {"formula": "SnF2", "space_group": "Pbcn", "share_of_atoms": 0.25, "formation_energy_eV_per_atom": -2.446, "structure_is_from": "our own calculations"}], "energy_above_that_mixture_meV_per_atom": 74}, "structure": {"cell": {"a": 6.123, "b": 4.236, "c": 7.585, "beta": 89.44}, "sites": [["Ba", "1a", 0, 0, 0], ["Cd", "1c", 0, 0, 0.5], ["Sn", "2n", 0.446, 0.5, 0.7267], ["F", "2m", 0.223, 0, 0.2873], ["F", "2m", 0.3109, 0, 0.7451], ["F", "2n", 0.1177, 0.5, 0.6372], ["F", "2n", 0.2766, 0.5, 0.9746]], "relaxed_in": "r²SCAN+rVV10", "before_relaxation": {"source": "a calculated one from the Alexandria database", "space_group": "P2/m", "cell": {"a": 6.179, "b": 4.3, "c": 8.326, "beta": 90.11}, "sites": [["Ba", "1a", 0, 0, 0], ["Cd", "1c", 0, 0, 0.5], ["Sn", "2n", 0.4593, 0.5, 0.7376], ["F", "2m", 0.1865, 0, 0.2834], ["F", "2m", 0.3127, 0, 0.7496], ["F", "2n", 0.1979, 0.5, 0.5663], ["F", "2n", 0.251, 0.5, 0.9525]]}}, "notes_on_the_results": {"notes": ["DFT reaches this structure both by itself and after a learned potential has taken the relaxation's first steps. No distortion of lower symmetry was looked for, except any that an order of spins or orbitals brings, so the crystal may be unstable against one.", "The crystal's relaxation moved far from the starting structure.", "Through its 8 F, Ba shares edges with 2 Ba, 2 Cd and 4 Sn, and corners with 4 Sn. Through its 8 F, Cd shares edges with 2 Ba, 2 Cd and 4 Sn. Through its 5 F, Sn shares edges with 2 Ba, 2 Cd and 1 Sn, and corners with 2 Ba and 2 Sn (Sn–F–Sn 137°).", "The strongest bonds, judged by their lengths, form layers, and the shortest contact between those is F–F at 2.77 Å.", "The SnF₂ in the mixture lies 5 meV per atom below a measured form, which is in space group C2/c (COD 1523455).", "No moments survive from a start with parallel spins.", "The band gap is indirect, from the zone-boundary point k = (0.5, 0.5, 0) to Γ. The least direct gap lies at the zone-boundary point k = (0.5, 0, 0). Here k is in the reciprocal axes of the conventional cell."]}, "run_times": {"relaxation_and_ground_state": ["The learned potential PET-MAD, first guess at the structure, which DFT may not use (12 atoms): 8 s on 4 vCPUs (AMD EPYC).", "r²SCAN+rVV10 single point, 3 runs (12 atoms): from 8 s (32 k-points) to 13 s (48 k-points, spin-polarised) on 4 vCPUs (Intel Xeon), summing to 34 s.", "r²SCAN+rVV10 relaxation, 2 runs (12 atoms): 9 s (200 k-points, 2 steps) and 11 s (48 k-points, 10 steps) on 16 vCPUs (Intel Xeon).", "r²SCAN+rVV10 relaxation, 2 runs (12 atoms, 32 k-points): 20 s (5 steps) and 28 s (10 steps) on 4 vCPUs (Intel Xeon).", "r²SCAN+rVV10 single point with band energies, 2 runs (12 atoms, 48 k-points): 6 s (bands at 117 k-points) and 9 s (bands at 50 k-points) on 16 vCPUs.", "r²SCAN+rVV10 single point with band energies (12 atoms, 48 k-points, bands at 10 k-points): 10 s on 4 vCPUs (Intel Xeon).", "r²SCAN+rVV10+SOC single point with band energies (12 atoms, 32 k-points, bands at 12 k-points): 9 s on 16 vCPUs (Intel Xeon).", "Together these used 18 vCPU-minutes."]}}